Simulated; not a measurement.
{"formula": "BaCa2LaCu", "space_group": "P4/mmm", "property": "orbital make-up of the electronic states", "method": {"name": "r²SCAN, with Löwdin's projections of the states", "program": "our DFT code", "known_error": "In our tests on 61 crystals, our DFT code and VASP agreed within 0.05 eV on a centre and 1 point on a share nine times in ten, but another choice of orbitals often changes a share by 10 to 60% of itself, and typically moves a centre by 0.1 eV, or by 0.3 for an early metal's d and 0.7 for a metal's p."}, "notes": ["Our DFT code projects the states on free atoms' orbitals, made orthogonal by Löwdin's method, and our own script averages over energy, so counts and shares are approximate.", "A shell's centre is the mean energy of the middle 80% of its filled states, over all its element's atoms, and its marks are the means around their 10% and 90% points. Its count includes its share of the bonds, so a formally empty shell has one too.", "Energies are from the Fermi level, and states are counted down to −12 eV, or −17 for Ba 5p and La 5d. A shell may have gaps between its marks, so its centre is a mean and needn't be a level. Weight in a distant band can pull a mark far out, and the centre too.", "Densities of states are of both spins, and are converged to about 5%, except beside narrow peaks and in dips. Those at the Fermi level are averaged over about 0.1 eV, so beside a steep edge they take in its tail.", "The rest of the states lies in shells that aren't named, such as most elements' outer s, or in no orbital, as between the atoms. Most metals' empty p shells aren't projected on, so their neighbours' counts and shares take in part of that weight.", "The empty d shells of Ba and Ca are projected on for the shares, and not for the counts.", "The d shells of Ba, Ca and La are wide enough to take in part of the neighbours' states, so their weight in the filled states and at the Fermi level can be too high.", "The f shell of La is empty in the free atom, so its count is mixed in from other states, and its weight in the filled states and at the Fermi level depends much on the projection.", "These states are calculated without spin–orbit coupling, which would split Ba 5p."], "values": {"filled_shells": {"Ba 5p": {"electrons_per_atom": 6.0, "centre_eV": -14.51, "lower_mark_eV": -14.6, "upper_mark_eV": -14.5}, "La 5d": {"electrons_per_atom": 2.7, "centre_eV": -1.1, "lower_mark_eV": -3.4, "upper_mark_eV": -0.2}, "La 4f": {"electrons_per_atom": 0.1, "centre_eV": -1.29, "lower_mark_eV": -3.5, "upper_mark_eV": -0.1}, "Cu 3d": {"electrons_per_atom": 9.7, "centre_eV": -3.46, "lower_mark_eV": -3.7, "upper_mark_eV": -3.3}}, "states_at_the_fermi_level_per_eV_per_atom": 1.11, "mean_states_per_eV_per_atom_in_ranges_from_the_fermi_level": {"−1.5 to 0 eV": 0.78, "−0.3 to 0 eV": 0.95, "0 to 0.3 eV": 1.07, "0 to 1.5 eV": 1.64}, "shares_at_the_fermi_level_percent": {"La 5d": 27, "Ba 5d": 25, "Ca 3d": 25, "La 4f": 3, "Cu 3d": 1, "the rest": 19}, "states_at_the_fermi_level_per_eV_per_atom_of_its_element": {"Ba 5d": 1.42, "Ca 3d": 0.69, "La 5d": 1.49, "La 4f": 0.15, "Cu 3d": 0.075}}, "structure": {"cell": {"a": 5.939, "c": 5.615}, "sites": [["Ba", "1a", 0, 0, 0], ["Ca", "2e", 0, 0.5, 0.5], ["La", "1c", 0.5, 0.5, 0], ["Cu", "1d", 0.5, 0.5, 0.5]], "relaxed_in": "r²SCAN", "starting_structure": "a calculated one from the Alexandria database"}, "ground_state": {"method": "r²SCAN", "program": "our DFT code", "energy_above_hull_meV_per_atom": 93, "magnetic_order": "none"}, "notes_on_the_results": {"notes": ["Within 1.5 eV of the Fermi level the density of states, per eV and atom and averaged over about 0.1 eV, is highest (4.53) at the upper end of that range. Within 1.5 eV of the Fermi level it is lowest (0.28) at the lower end of that range."]}, "run_times": {"this_property": ["Our DFT code, r²SCAN single point with density of states, 2 runs (5 atoms, 252 k-points, 1,452-point k-mesh for the density of states): 42 to 57 s each on 4 vCPUs (Intel Xeon).", "Of these, the runs added for the analysis of the shells (methods run: r²SCAN) used 2.8 vCPU-minutes.", "Of these, the runs added for the analysis of the Fermi level (methods run: r²SCAN) used 3.8 vCPU-minutes.", "A calculation may also rest on runs that weren't added for it."]}}